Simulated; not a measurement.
{"material": "amorphous ZrO₂", "defect": "interstitial Fe", "method": "These results are calculated by density functional theory, in the hybrid HSE06 unless a key names another functional. The film is modelled by 6 periodic cells, with no surface, which were chosen from 12 for a low energy and a wide gap. First the learned potential PET-MAD-S 1.6 quenched them from the melt at about 70 K/ps, with springs to keep hot anions from pairing. r²SCAN then aged each by keeping whichever of over 100 local disturbances lowered it, and r²SCAN+rVV10 relaxed it to zero stress. Plain r²SCAN then relaxed its atoms once more. Each site is a random hollow of a cell. The film only relaxes about the defect, and isn't melted or annealed with it, so an impurity that was there during growth may be bonded otherwise. The search can move the defect by a bond or more, and to another place at each charge. Our plane-wave PAW DFT code relaxed each charge at fixed volume and spin, first in r²SCAN (500 eV) from distorted starts and from the neighbouring charges' structures, and then in HSE06 (450 eV) from the best of those, and at some sites also from the bond that two holes make in the cell with nothing added, at Γ. Spin–orbit coupling and zero-point motion are left out. Charged cells have Kumagai and Oba's correction, and vertical levels that of Gake et al., both in our own code, with the film's dielectric constants from perturbation theory in r²SCAN, at Γ in one to three of its cells. A carrier that is trapped away from the defect gets a point charge of its own, even in a neutral cell. Where such a neutral has one pair and no spin, the defect's point charge is shifted by the dipole of the ions' moves. With a distant carrier the correction is rough, and can be off by more than the error stated below.", "known_error": "In our tests, mostly on vacancies, H and main-group guests in oxides and nitrides, a site's thermodynamic level in HSE06 moved by 0.05 eV in VASP at the same structures (root mean square), by 0.2 in a cell four times as large, and by 0.2 with 60% more starts, which moved a mean of six sites by 0.1. Most hardly moved, and a few by 1 eV or more. Those starts moved HSE06's vertical levels by 0.4 eV, and formation energies in both HSE06 and r²SCAN by 0.2, apart from two sites in Si₃N₄. Where we compared them, HSE06's gaps of such cells lay from about 1.5 eV under measured ones (SiO₂ and AlN) to about 1 over (Nb₂O₅), so whether a level near an edge is in a real film's gap isn't settled.", "check_against_measurements": "In HSE06, eleven vertical levels in amorphous oxides were 0.9 eV from measured absorption, photoemission and detrapping energies (root mean square), which misses our bar of 0.6, though an absorption also has the attraction that these leave out. The error in a change was 1.2 eV, against 2.1 for predicting none. HSE06's thermodynamic levels in two silicate glasses failed against redox potentials in melts: under 80% of pairs were in order, and changes were worse than predicting none. A melt compensates each charge and these cells don't, and the errors follow the defect's charge, by about 1 eV for each unit.", "definitions": "A level is the Fermi level at which two relaxed charges are equal in energy, whatever barrier lies between them. A vertical level keeps the atoms of its first charge, and has no attraction between electron and hole. Each method's edges are its own highest filled and lowest empty levels of the same cell with nothing added. They can be tail states, and they and the film's own traps can lie on the miscoordinated atoms that a fast quench leaves. U is the level at which a charge gains an electron less that at which it loses one. It is given only at sites where every carrier is on or beside the defect, and the spin on the Fe changes in both steps with no bond between anions made or broken, so its mean needn't be the difference of the mean levels. A carrier counts as spread if under about half of it lies in a sphere of 15 atoms' volume. So small a cell can't hold a shallow, hydrogen-like state. A state with no unpaired electron is spin-restricted. Each method has its own state of each charge, which is the lowest that it found before any correction, except that one with a spread carrier has to be 0.7 eV lower to count, and one with a carrier trapped elsewhere 0.5 eV. Charges that weren't tried can be lower, as the film itself can trap further carriers. A bond is any contact within 0.45 Å of the covalent radii's sum that no third atom bridges at over 80°. But two cations, or two anions, that have two N or O neighbours in common count as bonded only if they share a filled orbital near the gap. Formation energies have the Fermi level at the method's own valence edge, and exchange atoms with bcc Fe. They leave out what the glass itself gained, where undoing the defect shows a gain. If the Fe held all the change, its formal valence would be the charge. An atom's spin or share is that in its Voronoi cell. Where a state lists contacts between the film's cations, two that have an N or O neighbour in common appear only if they share a filled orbital near the gap. A real bond can be missing from that list.", "charges_tried": ["+4", "+3", "+2", "+1", "0"], "site": "1 of 6", "place_angstrom": [8.49, 8.7, 7.81], "the_host_cells_atoms_by_number_of_bonds_in_r2scan": {"O": {"2": 1, "3": 48, "4": 23}, "Zr": {"5": 1, "6": 12, "7": 23}}, "structure_before_relaxing_made_from_the_r2scan_host": {"lattice_angstrom": [[10.781, -0.243, 0.271], [-0.239, 11.402, 0.036], [0.272, 0.034, 10.858]], "positions_angstrom": {"O1": [11.08, 0.84, 10.55], "O2": [0.97, 1.37, 7.25], "O3": [10.12, 6.13, 8.56], "O4": [5.57, 4.63, 1.1], "O5": [1.54, 9.35, 1.35], "O6": [9.0, 8.12, 9.72], "O7": [5.75, 11.24, 7.45], "O8": [2.54, 5.81, 5.42], "O9": [9.94, 6.13, 0.72], "O10": [10.01, 3.56, 1.99], "O11": [0.52, 10.02, 9.43], "O12": [8.1, 4.27, 5.64], "O13": [11.04, 8.69, 3.85], "O14": [5.45, 4.95, 3.89], "O15": [10.36, 9.97, 7.36], "O16": [4.99, 7.62, 0.93], "O17": [-0.52, 7.84, 6.15], "O18": [5.62, 1.86, 1.36], "O19": [8.41, 4.07, 10.84], "O20": [6.07, 11.73, 3.92], "O21": [2.15, 5.17, 8.2], "O22": [10.06, 2.67, 4.63], "O23": [7.68, 6.67, 6.72], "O24": [0.89, 3.88, 10.21], "O25": [4.41, 1.62, 6.08], "O26": [2.54, 5.73, 0.32], "O27": [3.29, 10.88, 4.7], "O28": [9.12, -0.2, 4.6], "O29": [1.23, 0.35, 2.14], "O30": [2.76, -0.11, 10.47], "O31": [3.28, 3.02, 0.6], "O32": [5.83, 7.79, 3.59], "O33": [5.27, 1.02, 9.83], "O34": [-0.43, 5.56, 4.37], "O35": [0.93, 6.89, 2.11], "O36": [8.14, 5.87, 2.97], "O37": [4.39, 6.22, 8.71], "O38": [1.71, 8.08, 8.19], "O39": [9.53, 9.22, 1.45], "O40": [6.79, 6.54, 9.44], "O41": [3.18, 8.34, 5.77], "O42": [7.19, 1.91, 5.92], "O43": [7.02, 2.24, 8.62], "O44": [8.09, 4.61, 8.17], "O45": [1.83, 4.36, 2.76], "O46": [7.95, 9.43, 6.35], "O47": [5.34, 3.95, 9.29], "O48": [3.11, 2.7, 8.68], "O49": [8.62, 0.52, 7.54], "O50": [9.14, 12.41, 2.06], "O51": [3.34, 8.42, 10.37], "O52": [5.46, 3.86, 6.73], "O53": [7.6, 7.27, 0.99], "O54": [1.35, 13.51, 4.16], "O55": [4.26, 8.84, 8.1], "O56": [7.71, 1.47, 0.09], "O57": [8.6, 8.17, 4.15], "O58": [2.2, 3.26, 6.22], "O59": [4.01, -0.4, 2.04], "O60": [6.9, -1.09, 1.78], "O61": [2.76, 11.06, 7.49], "O62": [4.19, 2.66, 3.62], "O63": [8.66, 10.75, 9.94], "O64": [9.89, 2.33, 8.91], "O65": [3.8, 6.16, 2.57], "O66": [6.35, 9.64, 9.93], "O67": [5.17, 6.74, 6.21], "O68": [7.3, 2.79, 3.3], "O69": [0.91, -0.24, 4.74], "O70": [3.38, 8.62, 3.16], "O71": [10.54, 3.9, 6.92], "O72": [5.75, 9.67, 5.21], "Zr73": [6.19, 6.28, 2.16], "Zr74": [4.95, 2.17, 7.93], "Zr75": [7.76, 9.18, 0.33], "Zr76": [7.16, 0.15, 9.12], "Zr77": [3.02, 6.83, 7.28], "Zr78": [8.75, 6.02, 10.06], "Zr79": [9.77, 7.43, 2.54], "Zr80": [0.27, 10.77, 0.55], "Zr81": [10.62, 0.96, 3.77], "Zr82": [2.57, 9.82, 9.11], "Zr83": [2.13, -1.22, 3.24], "Zr84": [5.73, 3.05, 4.8], "Zr85": [5.13, 9.99, 3.16], "Zr86": [10.4, 0.12, 8.64], "Zr87": [6.22, 5.5, 7.68], "Zr88": [3.86, 4.08, 2.33], "Zr89": [1.07, 3.33, 8.03], "Zr90": [9.64, 2.4, 0.26], "Zr91": [5.27, 7.92, 9.79], "Zr92": [7.38, -0.11, 5.74], "Zr93": [3.96, 6.89, 4.46], "Zr94": [7.01, 7.96, 5.35], "Zr95": [8.51, 2.8, 7.26], "Zr96": [2.76, 7.63, 1.37], "Zr97": [10.51, 8.19, 8.39], "Zr98": [3.4, 4.5, 9.7], "Zr99": [1.14, 4.1, 4.72], "Zr100": [0.68, 5.1, 1.08], "Zr101": [4.07, 1.07, 11.47], "Zr102": [4.12, 10.05, 6.43], "Zr103": [8.82, 4.11, 3.72], "Zr104": [6.63, 3.13, 10.69], "Zr105": [2.4, 1.22, 5.74], "Zr106": [7.3, 1.0, 2.21], "Zr107": [9.49, 5.68, 6.56], "Zr108": [9.9, 9.42, 5.4], "Fe109": [8.49, 8.7, 7.81]}}, "gap_in_hse06_ev": 5.28, "gap_in_r2scan_ev": 4.11, "levels": [{"charges": "+4/+3", "above_valence_edge_in_hse06_ev": 1.08, "below_conduction_edge_in_hse06_ev": 4.2, "above_valence_edge_in_r2scan_ev": -0.04, "notes_on_hse06": ["Here a carrier lies mainly on the film's atoms beyond the defect's first neighbours at charge +4, in a trap that the film has anyway or that the defect made."]}, {"charges": "+3/+2", "above_valence_edge_in_hse06_ev": 1.62, "below_conduction_edge_in_hse06_ev": 3.66, "above_valence_edge_in_r2scan_ev": 1.11}, {"charges": "+2/+1", "above_valence_edge_in_hse06_ev": 3.77, "below_conduction_edge_in_hse06_ev": 1.51, "above_valence_edge_in_r2scan_ev": 2.75}, {"charges": "+1/0", "above_valence_edge_in_hse06_ev": 4.57, "below_conduction_edge_in_hse06_ev": 0.71, "above_valence_edge_in_r2scan_ev": 3.5}], "vertical_levels": [{"from_charge": "+3", "to_charge": "+2", "above_valence_edge_in_hse06_ev": 2.73, "below_conduction_edge_in_hse06_ev": 2.55}, {"from_charge": "+2", "to_charge": "+3", "above_valence_edge_in_hse06_ev": 0.5, "below_conduction_edge_in_hse06_ev": 4.78}, {"from_charge": "+2", "to_charge": "+1", "above_valence_edge_in_hse06_ev": 4.66, "below_conduction_edge_in_hse06_ev": 0.62}, {"from_charge": "+1", "to_charge": "+2", "above_valence_edge_in_hse06_ev": 2.61, "below_conduction_edge_in_hse06_ev": 2.67}, {"from_charge": "0", "to_charge": "+1", "above_valence_edge_in_hse06_ev": 3.54, "below_conduction_edge_in_hse06_ev": 1.74}], "u_by_charge_in_hse06_ev": {"+2": 2.15, "+1": 0.8}, "states_in_hse06": [{"charge": "+4", "unpaired_electrons": 4, "carriers": "some trapped elsewhere in the film", "lowest_of_the_charges_tried_at_fermi_levels": "below 1.08 eV", "formation_energy_in_r2scan_ev": -4.56, "correction_included_in_hse06_ev": 1.88, "bonds_of_the_added_Fe": "O at 1.98, O at 2.04, O at 2.12, O at 2.15, O at 2.29 Å", "new_bonds_between_anions": ["O14–O36 at 1.46 Å"], "atoms_with_most_spin": [{"atom": "Fe109", "spin": 3.69}], "trapped_pairs": [{"what": "two holes, in a new bond", "mainly_on": [{"atom": "O14", "from_the_added_atom_angstrom": 5.4, "bonds": "O at 1.46, Zr at 2.20, Zr at 2.45 Å"}, {"atom": "O36", "from_the_added_atom_angstrom": 5.0, "bonds": "O at 1.46, Zr at 2.23, Zr at 2.32, Zr at 2.39 Å"}]}], "other_minima": [{"uncorrected_energy_over_this_in_hse06_ev": 0.41, "unpaired_electrons": 6}, {"uncorrected_energy_over_this_in_hse06_ev": 1.04, "unpaired_electrons": 4, "carriers": "on or beside the defect"}], "unpaired_electrons_tried_in_either_method": [0, 2, 4, 6], "starts": {"HSE06": 3, "r²SCAN": 24}, "largest_force_ev_per_angstrom": 0.019, "relaxed_positions_of_atoms_that_moved_over_0.15_angstrom": {"O5": [1.28, 9.19, 1.43], "O7": [5.85, 11.12, 7.39], "O9": [10.02, 6.35, 0.79], "O10": [9.89, 3.73, 1.94], "O13": [11.32, 8.66, 4.08], "O14": [6.12, 5.23, 3.92], "O27": [3.47, 10.85, 4.64], "O28": [9.24, -0.29, 4.68], "O32": [5.77, 7.89, 3.45], "O33": [5.24, 0.89, 9.74], "O35": [1.14, 6.79, 2.2], "O36": [7.43, 5.85, 3.68], "O39": [9.52, 9.4, 1.38], "O40": [6.87, 6.73, 9.23], "O46": [7.99, 9.25, 6.35], "O57": [8.82, 8.18, 3.98], "O62": [4.32, 3.21, 3.73], "O66": [6.51, 9.47, 9.68], "O67": [5.04, 6.65, 6.18], "O72": [5.88, 9.59, 5.16], "Zr73": [6.03, 6.34, 2.02], "Zr79": [10.37, 7.84, 2.47], "Zr84": [5.9, 2.99, 4.87], "Zr88": [3.66, 4.08, 2.15], "Zr94": [7.16, 7.84, 4.97], "Zr108": [10.04, 9.4, 5.47], "Fe109": [7.66, 8.32, 8.07]}}, {"charge": "+3", "unpaired_electrons": 5, "carriers": "on or beside the defect", "lowest_of_the_charges_tried_at_fermi_levels": "above 1.08 eV and below 1.62 eV", "formation_energy_in_r2scan_ev": -4.59, "correction_included_in_hse06_ev": 1.34, "bonds_of_the_added_Fe": "O at 1.87, O at 1.91, O at 2.02, O at 2.02, O at 2.08 Å", "atoms_with_most_spin": [{"atom": "Fe109", "spin": 4.2}, {"atom": "O6", "spin": 0.2, "from_the_added_atom_angstrom": 1.9, "bonds": "Fe at 1.87, Zr at 2.08, Zr at 2.26, Zr at 2.29 Å"}, {"atom": "O46", "spin": 0.15, "from_the_added_atom_angstrom": 1.9, "bonds": "Fe at 1.91, Zr at 2.13, Zr at 2.28, Zr at 2.44 Å"}, {"atom": "O40", "spin": 0.14, "from_the_added_atom_angstrom": 2.0, "bonds": "Fe at 2.02, Zr at 2.13, Zr at 2.16, Zr at 2.31 Å"}], "other_minima": [{"uncorrected_energy_over_this_in_hse06_ev": 0.81, "unpaired_electrons": 5, "carriers": "some trapped elsewhere in the film"}], "unpaired_electrons_tried_in_either_method": [1, 3, 5], "starts": {"HSE06": 3, "r²SCAN": 16}, "largest_force_ev_per_angstrom": 0.016, "relaxed_positions_of_atoms_that_moved_over_0.15_angstrom": {"O6": [8.98, 8.21, 9.55], "O23": [7.74, 6.83, 6.85], "O28": [9.14, -0.28, 4.76], "O29": [1.11, 0.28, 2.21], "O38": [1.86, 8.07, 8.16], "O40": [6.85, 6.76, 9.21], "O46": [7.82, 9.34, 6.63], "O50": [9.06, 12.49, 2.17], "O53": [7.54, 7.25, 0.81], "O66": [6.54, 9.39, 9.6], "O67": [5.3, 6.69, 6.13], "Zr91": [5.13, 7.86, 9.8], "Zr97": [10.71, 8.13, 8.39], "Fe109": [7.64, 8.36, 8.26]}}, {"charge": "+2", "unpaired_electrons": 4, "carriers": "on or beside the defect", "lowest_of_the_charges_tried_at_fermi_levels": "above 1.62 eV and below 3.77 eV", "formation_energy_in_r2scan_ev": -3.49, "correction_included_in_hse06_ev": 0.74, "bonds_of_the_added_Fe": "O at 1.97, O at 2.00, O at 2.11, O at 2.17, O at 2.20 Å", "atoms_with_most_spin": [{"atom": "Fe109", "spin": 3.67}], "unpaired_electrons_tried_in_either_method": [0, 2, 4], "starts": {"HSE06": 1, "r²SCAN": 12}, "largest_force_ev_per_angstrom": 0.046, "relaxed_positions_of_atoms_that_moved_over_0.15_angstrom": {"O40": [6.87, 6.68, 9.29], "O46": [7.86, 9.35, 6.49], "O66": [6.51, 9.47, 9.7], "Fe109": [7.67, 8.37, 8.19]}}, {"charge": "+1", "unpaired_electrons": 3, "carriers": "on or beside the defect", "lowest_of_the_charges_tried_at_fermi_levels": "above 3.77 eV and below 4.57 eV", "formation_energy_in_r2scan_ev": -0.74, "correction_included_in_hse06_ev": 0.28, "bonds_of_the_added_Fe": "O at 1.92, O at 2.08, O at 2.13, O at 2.40 Å", "atoms_with_most_spin": [{"atom": "Fe109", "spin": 3.07}], "other_minima": [{"uncorrected_energy_over_this_in_hse06_ev": 0.67, "unpaired_electrons": 5, "carriers": "some trapped elsewhere in the film"}], "unpaired_electrons_tried_in_either_method": [1, 3, 5], "starts": {"HSE06": 2, "r²SCAN": 17}, "largest_force_ev_per_angstrom": 0.01, "relaxed_positions_of_atoms_that_moved_over_0.15_angstrom": {"Fe109": [7.73, 9.07, 8.34]}}, {"charge": "0", "unpaired_electrons": 2, "carriers": "on or beside the defect", "lowest_of_the_charges_tried_at_fermi_levels": "above 4.57 eV", "formation_energy_in_r2scan_ev": 2.76, "bonds_of_the_added_Fe": "O at 2.07, O at 2.13, O at 2.24, O at 2.29, O at 2.37, Zr at 2.63 Å", "atoms_with_most_spin": [{"atom": "Fe109", "spin": 2.81}, {"atom": "Zr91", "spin": -0.24, "from_the_added_atom_angstrom": 2.6, "bonds": "O at 2.06, O at 2.08, O at 2.08, O at 2.13, O at 2.15, O at 2.16, Fe at 2.63 Å"}, {"atom": "Zr87", "spin": -0.16, "from_the_added_atom_angstrom": 3.1, "bonds": "O at 2.08, O at 2.10, O at 2.12, O at 2.15, O at 2.21, O at 2.22, O at 2.44 Å"}], "other_minima": [{"uncorrected_energy_over_this_in_hse06_ev": 0.06, "unpaired_electrons": 2, "carriers": "some trapped elsewhere in the film"}, {"uncorrected_energy_over_this_in_hse06_ev": 0.1, "unpaired_electrons": 4, "carriers": "some trapped elsewhere in the film"}], "unpaired_electrons_tried_in_either_method": [0, 2, 4], "starts": {"HSE06": 3, "r²SCAN": 16}, "largest_force_ev_per_angstrom": 0.038, "relaxed_positions_of_atoms_that_moved_over_0.15_angstrom": {"O16": [5.56, 7.89, 0.83], "O46": [7.88, 9.39, 6.48], "O51": [3.44, 8.47, 10.48], "O53": [7.9, 7.22, 1.12], "O65": [3.91, 6.29, 2.39], "O66": [6.32, 9.69, 9.74], "Zr75": [7.54, 9.08, 0.34], "Fe109": [7.47, 8.39, 8.32]}}]}